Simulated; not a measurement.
{"formula": "K2USnO6", "space_group": "Fm-3m", "property": "effective masses", "method": {"name": "r²SCAN without spin–orbit coupling or phonons, as the bare bands' conductivity masses, averaged over each edge's carriers at 300 K", "program": "The DFT code and BoltzTraP2 26.3.1"}, "notes": ["The distance to the next band is the least at one k-point, among the states within 0.1 eV of the edge.", "Values are capped at 50 mₑ. A heavier mass is only rough, and the interpolation's noise can make it far too light.", "In reality an actinide's 5f bands are much changed by spin–orbit coupling and by correlation, which are left out, so the figures for any edge that is made of them are only a rough guide.", "The remaining notes are on the crystal's structure and ground state.", "Where empty 5f levels set the gap, that in r²SCAN can be far narrower than a hybrid functional's, and we haven't tested it against measurement.", "With spin–orbit coupling a gap in r²SCAN is usually too narrow, so it needn't be nearer the real one than the gap without."], "caution": "Some of these results are doubtful; see the notes after them.", "values": {"electron_mass_mₑ": "over 50", "electron_density_of_states_mass_mₑ": 47, "effective_density_of_conduction_states_at_300_K_per_cm3": 8e+21, "conduction_bottom_at": "Γ", "distance_to_the_next_conduction_band_eV": 0.67, "hole_mass_mₑ": 4.7, "hole_density_of_states_mass_mₑ": 17, "effective_density_of_valence_states_at_300_K_per_cm3": 1.8e+21, "valence_top_at": "Γ", "distance_to_the_next_valence_band_eV": 0.0}, "structure": {"cell": {"a": 8.301}, "sites": [["K", "8c", 0.25, 0.25, 0.25], ["U", "4a", 0, 0, 0], ["Sn", "4b", 0.5, 0.5, 0.5], ["O", "24e", 0.2506, 0, 0]], "relaxed_in": "r²SCAN", "starting_structure": "a calculated one from the Alexandria database"}, "ground_state": {"method": "r²SCAN", "program": "dft", "energy_above_hull_meV_per_atom": 0, "magnetic_order": "none"}, "notes_on_the_results": {"notes": ["Electrons, whose edge lies at Γ: 960 mₑ in all directions. Their density-of-states mass, with all bands and valleys, is 46.6 mₑ. At the edge's own wavevector, the next band lies 0.84 eV higher. Among the states within 0.1 eV of the edge, that vertical distance falls to about 0.67 eV.", "Three bands meet at the valence top, to within 5 meV.", "With spin–orbit coupling the conduction bottom is at X, so the electrons' masses may differ from these.", "With spin–orbit coupling the valence top is at L, so the holes' masses may differ from these."], "on_the_method": {"known_error": "We have no test on bands as narrow as its electrons' and holes', whose masses depend strongly on the functional, and whose real carriers often hop as small polarons."}}, "run_times": {"this_property": ["r²SCAN single point with band energies, 4 runs (10 atoms, 4×4×4 k-mesh): from 12 s (bands at 1 k-point) to 31 s (bands at 157 k-points) on 4 vCPUs (Intel Xeon), summing to 89 s.", "r²SCAN single point with band energies, 2 runs (10 atoms, 4×4×4 k-mesh, bands at 320 k-points): 9 to 16 s each on 16 vCPUs (Intel Xeon).", "BoltzTraP2, band interpolation and Boltzmann transport (10 atoms, 4 bands, 260 irreducible k-points): 8 s on 4 vCPUs (AMD EPYC).", "Together these used 13 vCPU-minutes."]}}